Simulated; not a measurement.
{"formula": "CoSO4", "space_group": "Pnma", "property": "effective masses", "method": {"name": "r²SCAN+U without spin–orbit coupling or phonons, as the bare bands' conductivity masses, averaged over each edge's carriers at 300 K", "program": "The DFT code and BoltzTraP2 26.3.1"}, "notes": ["A carrier's mass is the harmonic mean over directions.", "The distance to the next band is the least at one k-point, among the states within 0.1 eV of the edge.", "The moments are held in their order, which a real crystal may have lost at 300 K. Another order, even of nearly the same energy, can halve or double a heavy mass.", "Values are capped at 50 mₑ. A heavier mass is only rough, and the interpolation's noise can make it far too light.", "These masses can depend strongly on the U, and with the same U two codes differed by a quarter in one of our tests. Real carriers in such a crystal may hop as small polarons, which are left out.", "Coordinates of k are in the reciprocal axes of the conventional cell.", "The remaining notes are on the crystal's structure and ground state.", "In our tests on oxides, the gap in r²SCAN with a U missed measured ones by 0.5 eV on average, and was about as often too wide as too narrow.", "r²SCAN+U can choose the wrong magnetic order, or give one to a crystal that really has none."], "caution": "Some of these results are doubtful; see the notes after them.", "values": {"electron_mass_mₑ": "over 50", "electron_masses_by_direction_mₑ": {"along c": "over 50", "along a": "over 50", "along b": "over 50"}, "electron_density_of_states_mass_mₑ": 39, "effective_density_of_conduction_states_at_300_K_per_cm3": 6.2e+21, "conduction_bottom_at": "zone-boundary point k = (0.5, 0.5, 0.5)", "distance_to_the_next_conduction_band_of_its_spin_eV": 0.0, "hole_mass_mₑ": 7.9, "hole_masses_by_direction_mₑ": {"along c": 6.2, "along a": 6.9, "along b": 13}, "hole_density_of_states_mass_mₑ": 15, "effective_density_of_valence_states_at_300_K_per_cm3": 1.5e+21, "valence_top_at": "near k = (0, 0, 0.45)", "distance_to_the_next_valence_band_of_its_spin_eV": 0.0}, "structure": {"cell": {"a": 8.636, "b": 6.693, "c": 4.746}, "sites": [["Co", "4a", 0, 0, 0], ["S", "4c", 0.1792, 0.25, 0.4783], ["O", "4c", 0.1259, 0.25, 0.776], ["O", "4c", 0.3534, 0.25, 0.462], ["O", "8d", 0.126, 0.0665, 0.3409]], "relaxed_in": "r²SCAN+U (U = 2.3 eV on Co)", "starting_structure": "a measured one from the Crystallography Open Database"}, "ground_state": {"method": "r²SCAN+U", "program": "dft", "energy_above_hull_meV_per_atom": 0, "magnetic_order": "antiferromagnetic"}, "notes_on_the_results": {"notes": ["Electrons, whose edge lies at the zone-boundary point k = (0.5, 0.5, 0.5): 61 mₑ along c, 96 along a and 450 along b, with a harmonic mean of 100. Their density-of-states mass, with all bands and valleys, is 39.3 mₑ. Two bands of one spin meet at the edge.", "HSE06 puts the valence top at zone-boundary point k = (0.5, 0, 0.5), so the holes' masses may differ from these."], "on_the_method": {"known_error": "We have no test on magnets or on bands as narrow as its electrons' and holes', whose masses depend strongly on the functional and the U, and whose real carriers often hop as small polarons."}}, "run_times": {"this_property": ["r²SCAN+U single point with band energies, 6 runs (24 atoms, 144 k-points, spin-polarised): from 41 s (bands at 1 k-point) to 90 s (bands at 320 k-points) on 16 vCPUs (AMD EPYC), summing to 6.4 min.", "BoltzTraP2, band interpolation and Boltzmann transport (24 atoms, 16 bands, 578 irreducible k-points): 11 s on 4 vCPUs (AMD EPYC).", "Together these used 1.7 vCPU-hours."]}}